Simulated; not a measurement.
{"property": "capture of carriers at a defect's level", "host": "α-quartz SiO₂", "formula": "SiO2", "space_group": "P3_221", "defect": "As on a site of Si next to N on a site of O", "symbol": "As_Si–N_O", "level": "(-1/-2)", "method": "Every value is calculated by DFT, and not measured, in our plane-wave PAW DFT code. Each is under its method's name: the screened hybrid HSE06; DD-r²SCAN, which is r²SCAN with a share of 1/ε∞ = 0.417 of unscreened exact exchange; the middle-range hybrid HISS; or plain r²SCAN, whose gap is too narrow. The cell has 144 sites, on r²SCAN's lattice, with one mean-value k-point and smooth cutoffs centred on 510 eV (HSE06 and HISS) and 540 eV (DD-r²SCAN and r²SCAN). Each charge's start came from a search of many sites, shapes and spins in r²SCAN and HSE06, on an earlier build. HSE06 relaxed those starts. To find two states that a downhill path joins, one charge's structure is then given the other charge and relaxed. Each method relaxed both states at those spins, and followed each along the line through the minima, with closed shells kept unpolarised. Lower electronic states were searched for at both minima's structures, and not at the other points. The points take a looser SCF tolerance than the default, which moved a test's energy by under 0.2 meV. Where the carrier leaves its orbital on the defect, the difference of the two curves is extended as a straight line. Levels have Kumagai and Oba's correction (Phys. Rev. B 89, 195205), and count from that method's own band edges. The ions beyond the cell are added, as a second vibration that a point charge displaces, to the relaxation energies, Huang–Rhys factors, light, barriers and cross-sections. Cross-sections follow Alkauskas, Yan and Van de Walle (Phys. Rev. B 90, 075202), on each method's anharmonic curves. All take HSE06's electron–phonon coupling with the bands within 26 meV of the edge, uncorrected for the cell's charge, and a point charge's Sommerfeld factor at HSE06's harmonic mean mass. That analysis is by our own code. There is no spin–orbit coupling, dispersion term, vibrational entropy or narrowing of the gap by vibrations.", "lab_check": {"result": "This kind missed most of the marks that were set before it was compared with measurements. Only its levels passed. The figures are HSE06's, mostly for Si, Ge and GaN, and no gate oxide or silicon nitride was checked.", "levels": "Passed in HSE06 and DD-r²SCAN, and missed in the other two. 55 of 57 were found, and missed by 0.13 eV on average (10% of the gap), and by up to 0.67. DD-r²SCAN's missed by 0.13, HISS's by 0.18 and r²SCAN's by 0.28. Differences within a host missed by 0.14 eV, which is 90% of their mean size, though those over 0.2 eV had the right sign in 93% of pairs. The only three in oxides (Ga₂O₃ and ZnO) were all about 0.4 eV too shallow (34 to 71% of their depth). HSE06's gaps of GaN and AlN are 8% too narrow, and the other hybrids' 5 to 16% too wide. Oxides' gaps may be further off.", "relaxation_energies": "Missed. 20 were too large by 0.17 eV on average (53% of the measured mean), as an offset and not a factor, and the other hybrids' were larger still. In GaN about 0.07 eV of that comes from how the measured ones are defined. Changes within a host were good to 28%, and those over 0.1 eV had the right sign in 96% of pairs. Ten phonon energies were 37% too low, largely as they leave out the ions beyond the cell.", "light": "Missed. All 16 energies were too low, by 0.45 eV on average (17%; DD-r²SCAN's missed by 12% and HISS's by 11%) and by up to 1.3 in ZnO, though changes over 0.2 eV within a host all had the right sign. Ten widths in GaN were within 11% on average, but their order was unreliable.", "cross_sections": "Missed badly. 30 of 44 got a value. The 16 that release under three times their relaxation energy were off by a median factor of 10, and by up to 10⁵. The other 14 were off by a median factor of about 6,000, and by up to 10¹⁰ or more, nearly all too low, as were all 7 at attractive centres.", "barriers": "Missed. The cross-sections' own had a value for only 11, which missed by 0.02 eV on average, or as much as their size. Of the 16 classical barriers on the curves, 8 were under 0.1 eV, and the rest were 0.12 to 2.3 eV. So a high barrier or a small cross-section here doesn't show that the real capture is slow."}, "known_error": "A random sample, of 69 levels of 25 defects, was repeated in HSE06 in a cell about twice as large, at one k-point. In gaps over 2 eV the levels moved by 0.3% of the gap on average, the relaxation energies by 1.5% of their mean and the barriers by 5% of theirs. In narrower gaps those were 1.3%, 7% and 27%, the last mostly in a few cases. Cross-sections typically moved under twofold, but at worst by over 10⁵ (in Ge). By the later, fuller set of those repeats, about one in nine distances between the minima, and one in seven Huang–Rhys factors, moved by 10% or more. Searching 26 crossings in all coordinates changed their barriers by about 20% of their mean, and lowered 5 by over 0.1 eV. In a small cell, VASP's HSE06 repeated 172 sums of the two relaxation energies to 0.3% of their mean in the wider gaps, and to 0.5% in the narrower. In one more it ended in another electronic state, and was 55% higher. A barrier that rests on an extended curve is rough. Searching 61 defects again, with three times the random moves, found a lower state at 7 of their 183 stable charges (4%).", "definitions": "Q is the mass-weighted distance along the straight line from the higher charge's minimum (x = 0) to the lower's (x = 1). A charge's relaxation energy is its energy at the other's structure above its own minimum. Its phonon energy is from the cell's curvature along Q about that minimum, and its Huang–Rhys factor counts the phonons in its relaxation. A barrier on the curves is the least classical energy at which the two states meet, with the carrier at its band's edge. Tunnelling or a crossing off the line can make a real activation energy far lower, and a repulsive centre's field adds to it. Marcus's is (released − λ)²/4λ, for the mean relaxation energy λ, where the two are within twofold. A capture is inverted if it releases more than the final charge's relaxation energy. Light's energies are vertical ones, between the level and that band's edge. They're given where they lie in the gap and both charges keep the carrier on the defect, and don't show that it glows. A width is at half height, for a Gaussian. It takes one vibration along the line for all those in the cell, and so is narrower than they would give wherever soft and stiff ones both take part. A cross-section is for direct capture by many phonons alone, into one final structure, and is the coefficient over √(3kT/m), with the density-of-states mass. It leaves out capture through excited or hydrogen-like states, other vibrations, Auger capture and light, so a real one can be far larger. The carrier is taken to be in its band, though many oxides trap holes by themselves. A host's atom between the sites, with an empty site beside it, has sometimes just swung aside by about 1 Å, with its bonds whole. A small v is a vacancy.", "notes_with_values_in_HSE06_unless_they_name_another_method": ["Some of these results are doubtful; see the notes after them."], "band_gap_eV": {"HSE06": 7.82, "DD-r²SCAN": 10.58, "HISS": 8.97, "r²SCAN": 6.61}, "level_above_valence_band_eV": {"HSE06": 5.42, "DD-r²SCAN": 7.26, "HISS": 6.15, "r²SCAN": 4.6}, "distance_between_the_minima_u½Å": {"HSE06": 10.26, "DD-r²SCAN": 11.26, "HISS": 10.9, "r²SCAN": 10.12}, "longest_move_of_an_atom_Å": {"HSE06": 1.78, "DD-r²SCAN": 1.97, "HISS": 1.89, "r²SCAN": 1.74}, "part_of_each_relaxation_energy_from_ions_beyond_the_cell_eV": 0.33, "states": [{"charge": -1, "net_spin_μB": 1, "structure_in_HSE06": "One As lies on a 4-fold site of Si, with 1 N at 1.75 Å and 3 O at 1.78 to 2.02 Å. One N lies 0.44 Å from a 2-fold site of O, with 1 Si at 1.66 Å and 1 As at 1.75 Å. Those two atoms are 1.75 Å apart.", "relaxation_energy_eV": {"HSE06": 1.92, "DD-r²SCAN": 2.05, "HISS": 2.0, "r²SCAN": 1.86}, "phonon_energy_meV": {"HSE06": 30, "DD-r²SCAN": 35, "HISS": 33, "r²SCAN": 29}, "Huang_Rhys_factor": {"HSE06": 55.0, "DD-r²SCAN": 52.0, "HISS": 53.0, "r²SCAN": 55.0}}, {"charge": -2, "net_spin_μB": 0, "structure_in_HSE06": "One O lies between the sites, with 2 Si at 1.61 to 1.78 Å. One As lies on a 4-fold site of Si, with 1 N at 1.72 Å and 2 O at 1.84 to 1.85 Å. One N lies on a 2-fold site of O, with 1 Si at 1.63 Å and 1 As at 1.72 Å. A 2-fold site of O is empty, 1.56 Å from the O, 1.37 Å from the As and 2.71 Å from the N. Of the host's other atoms, these have drawn together: Si–Si from 3.06 to 2.50 Å.", "relaxation_energy_eV": {"HSE06": 2.65, "DD-r²SCAN": 2.94, "HISS": 2.89, "r²SCAN": 2.47}, "phonon_energy_meV": {"HSE06": 54, "DD-r²SCAN": 57, "HISS": 56, "r²SCAN": 52}, "Huang_Rhys_factor": {"HSE06": 46.0, "DD-r²SCAN": 48.0, "HISS": 49.0, "r²SCAN": 44.0}}], "electron_capture": {"reaction": "As_Si–N_O(-1) + e⁻ → As_Si–N_O(-2)", "centre": "repulsive", "energy_released_eV": {"HSE06": 2.41, "DD-r²SCAN": 3.32, "HISS": 2.83, "r²SCAN": 2.01}, "barrier_on_the_curves_eV": {"HSE06": 0.04, "DD-r²SCAN": 0.09, "HISS": 0.0}, "Marcus's_barrier_eV": {"HSE06": 0.0, "DD-r²SCAN": 0.07, "HISS": 0.01, "r²SCAN": 0.0}, "emitted_light_eV": {"DD-r²SCAN": 0.38}, "absorbed_light_that_frees_the_carrier_eV": {"HSE06": 4.33, "DD-r²SCAN": 5.37, "HISS": 4.83, "r²SCAN": 3.87}, "doubts_on_the_cross_section": "A point charge overstates the repulsion of so heavy or weakly screened a carrier.", "direct_multiphonon_cross_section_at_300_K_cm²": {"HSE06": 2e-18, "DD-r²SCAN": 3.4e-19, "HISS": 1.9e-18, "r²SCAN": 2.2e-20}, "its_range_among_the_hybrids_in_decades": 0.8, "in_HSE06": {"coupling_eV_per_u½Å": 0.015, "coupling_taken_at": "As_Si–N_O(-2)", "Sommerfeld_factor_at_300_K": 3.5e-05, "coefficient_at_300_K_cm³_per_s": 3.3e-11, "cross_section_cm²": {"150 K": 1.1e-19, "450 K": 7.2e-18}, "its_activation_energy_near_300_K_eV": 0.09}}, "hole_capture": {"reaction": "As_Si–N_O(-2) + h⁺ → As_Si–N_O(-1)", "centre": "attractive", "energy_released_eV": {"HSE06": 5.42, "DD-r²SCAN": 7.26, "HISS": 6.15, "r²SCAN": 4.6}, "barrier_on_the_curves_eV": {"HSE06": "over 2.5", "DD-r²SCAN": "not found, as the level stops moving", "HISS": "not found, as the level stops moving", "r²SCAN": "over 2.5"}, "Marcus's_barrier_eV": {"HSE06": 1.07, "DD-r²SCAN": 2.27, "HISS": 1.4, "r²SCAN": 0.68}, "emitted_light_eV": {"HSE06": 3.5, "DD-r²SCAN": 5.21, "HISS": 4.14, "r²SCAN": 2.73}, "its_width_at_0_K_eV": {"HSE06": 0.5, "DD-r²SCAN": 0.49, "HISS": 0.49, "r²SCAN": 0.5}, "absorbed_light_that_frees_the_carrier_eV": {"DD-r²SCAN": 10.2}, "doubts_on_the_cross_section": "An attractive centre often captures much faster through its hydrogen-like states.", "direct_multiphonon_cross_section_at_300_K_cm²": {"HSE06": "under 1e-24", "r²SCAN": "under 1e-24"}, "in_HSE06": {"coupling_eV_per_u½Å": 0.02, "coupling_taken_at": "As_Si–N_O(-2)", "Sommerfeld_factor_at_300_K": 130.0}}, "agreement_between_methods": {"the_level_lies": {"in the gap's upper half": "HSE06, DD-r²SCAN, HISS and r²SCAN"}, "the_lower_barrier_on_the_curves_is": {"the electron's": "HSE06 and r²SCAN"}, "the_electron's_capture_is": {"not inverted": "HSE06, HISS and r²SCAN", "inverted": "DD-r²SCAN"}, "the_hole's_capture_is": {"inverted": "HSE06, DD-r²SCAN, HISS and r²SCAN"}, "range_of_λ_among_the_hybrids_as_percent_of_its_mean": 9}, "atoms_in_HSE06": {"orbital_that_takes_the_carrier": "By Löwdin's projections at x = 0.5 and one k-point, which can make like atoms differ, it has 39% on As1 (mostly s), 22% on O3 (mostly p), 16% on N1 (mostly p) and 7% on O2 (mostly p), and 1% on the half of the atoms that is furthest from the defect.", "bonds_and_near_distances_that_change_most_Å_from_-1_to_-2": ["O3–Si3 3.595 → 1.781", "O3–As1 2.019 → 2.762", "Si2–Si3 3.069 → 2.499", "O4–Si3 1.604 → 1.758", "N1–O3 3.65 → 3.52", "O6–Si3 1.614 → 1.717", "Si3–O5 1.611 → 1.687"], "columns": "atom | place at x = 0, in Å from the defect's middle | move to x = 1, in Å | moments at x = 0 and 1, in μB | Bader charges likewise", "nearest_atoms": ["As1 | 0.32 0.44 -0.69 | 0.18 0.13 -0.19 | 0.32 0.00 | 2.16 1.79", "N1 | -0.32 -0.44 0.69 | 0.10 0.31 -0.16 | 0.27 0.00 | -1.79 -1.94", "Si1 | -1.87 -0.01 1.11 | 0.11 0.10 -0.08 | 0.03 0.00 | 3.29 3.29", "O1 | 2.05 0.61 -0.28 | 0.22 -0.11 -0.08 | 0.01 0.00 | -1.49 -1.52", "O2 | 0.54 -0.76 -2.00 | -0.01 -0.15 0.02 | 0.04 0.00 | -1.50 -1.53", "O3 | 0.44 2.09 -1.83 | -1.39 0.82 0.75 | 0.25 0.00 | -1.43 -1.66", "Si2 | -0.83 2.46 -2.72 | -0.45 0.24 0.07 | 0.02 0.00 | 3.32 3.31", "O4 | -1.83 3.50 -1.98 | -0.47 0.47 -0.61 | 0.00 0.00 | -1.68 -1.66", "O5 | -0.48 4.88 -0.14 | -0.11 0.21 0.06 | 0.00 0.00 | -1.68 -1.66", "Si3 | -1.92 4.61 -0.82 | 0.04 -0.18 -0.12 | 0.00 0.00 | 3.35 3.33", "O6 | -2.44 5.99 -1.45 | -0.09 -0.02 0.16 | 0.00 0.00 | -1.68 -1.66"]}, "curves_in_HSE06": {"columns": "x | Q in u½Å | the cell's energy in eV above its own minimum, of As_Si–N_O(-1) | of As_Si–N_O(-2). Brackets mark a point that the curve leaves out, as one charge's electrons are changing their state there or before it, and a dash one that wasn't obtained.", "points": ["-0.40 | -4.13 | 2.591 | 4.077", "-0.30 | -3.09 | 1.407 | 3.157", "-0.20 | -2.10 | 0.618 | 2.611", "-0.12 | -1.23 | 0.198 | 2.367", "0.00 | 0.00 | 0.000 | 2.317", "0.10 | 1.03 | 0.106 | 2.427", "0.20 | 2.05 | 0.357 | 2.556", "0.30 | 3.08 | 0.661 | 2.608", "0.40 | 4.10 | 0.947 | 2.524", "0.50 | 5.13 | 1.175 | 2.276", "0.60 | 6.16 | 1.331 | 1.866", "0.70 | 7.18 | 1.414 | 1.332", "0.80 | 8.21 | 1.438 | 0.747", "0.90 | 9.23 | 1.449 | 0.236", "1.00 | 10.26 | 1.588 | 0.000", "1.08 | 11.10 | 2.039 | 0.247", "1.12 | 11.54 | 2.503 | 0.631", "1.18 | 12.07 | 3.398 | 1.445", "1.22 | 12.56 | 4.670 | 2.652"]}, "host_crystal": {"primitive_cell_Å": ["4.9192 0.0000 0.0000", "-2.4596 4.2602 0.0000", "0.0000 0.0000 5.4160"], "supercell_matrix": [[-2, 1, 0], [-2, -3, 0], [2, 1, 2]], "nearest_image_Å": 13, "means_over_directions_in_r²SCAN": {"optical_permittivity": 2.4, "static_permittivity": 4.5, "mean_longitudinal_optical_phonon_meV": 124}, "masses_of_one_band_and_valley_in_HSE06": {"electron": {"density_of_states": 0.49, "harmonic_mean": 0.49}, "hole": {"density_of_states": 4.2, "harmonic_mean": 3.0}}}, "notes_on_the_results": {"notes_with_values_in_HSE06_unless_they_name_another_method": ["This As_Si–N_O(-1) lies 0.18 eV above the lowest that was found at that charge, and so is metastable. The level between the two charges' lowest states is at 5.59 eV from the valence band's edge.", "As_Si–N_O(-1) is never the lowest charge (a negative U), by at least 0.40 eV: 0 and -2 are equal at 5.99 eV from the valence band's edge.", "In the search for starts this pair at -2 lay above its separated parts at every Fermi level, so there it isn't bound, and would last only while they can't move.", "In HSE06 and r²SCAN the bound on the hole's barrier holds only on this straight line. Two parabolas with the mean relaxation energy would cross at under half that height, so a bent path may be far lower.", "In HSE06, DD-r²SCAN, HISS and r²SCAN a curve has a hump between the minima, so the straight line is a poor path, and its barriers, phonon energies and cross-sections may be far off.", "In DD-r²SCAN and HISS the level stops moving along the line before it reaches the valence band. An excited state, which an extended curve may follow, or other motions could still take it there, so this doesn't show that holes are captured slowly.", "In DD-r²SCAN and HISS the carrier moves to other atoms on the way to the valence band, and the curves follow it. Its first orbital might still reach the band.", "A level that involves a strongly relaxed state can depend on the cell. "]}, "run_times": ["HSE06 relaxation and search for lower electronic states in our DFT code, 4 runs (144 atoms): 19 to 50 s each on one H100.", "HSE06 in our DFT code: both charges' relaxations, the points of both curves, and the searches for lower electronic states (144 atoms): 180 s on one H100.", "HSE06 relaxation of the perfect supercell, and band edges in the primitive cell, in our DFT code (144 atoms): 15 s on one H200.", "HSE06 electron–phonon couplings with the band edges in our DFT code (144 atoms): 52 s on one H100.", "DD-r²SCAN in our DFT code: both charges' relaxations, the points of both curves, and the searches for lower electronic states (144 atoms): 305 s on one H100.", "DD-r²SCAN relaxation of the perfect supercell, and band edges in the primitive cell, in our DFT code (144 atoms): 14 s on one H200.", "HISS in our DFT code: both charges' relaxations, the points of both curves, and the searches for lower electronic states (144 atoms): 343 s on one H100.", "HISS relaxation of the perfect supercell, and band edges in the primitive cell, in our DFT code (144 atoms): 24 s on one H200.", "r²SCAN in our DFT code: both charges' relaxations, the points of both curves, and the searches for lower electronic states (144 atoms): 847 s on 32 vCPUs (AMD EPYC 9755).", "r²SCAN relaxation of the perfect supercell, and band edges in the primitive cell, in our DFT code (144 atoms): 10 s on 32 vCPUs (AMD EPYC)."]}